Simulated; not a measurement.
{"formula": "GaSe", "space_group": "P6_3/mmc", "property": "point defect", "of": {"defect": "Se vacancy"}, "method": {"name": "DD-RSH-CAM supercell at one k-point, with the atoms held where r²SCAN+rVV10 left them after a search in PBEsol, and corrected for its size", "program": "VASP 6.6.1, with our DFT code for the band gap and the permittivities, and pydefect 0.10.1 for the correction", "known_error": "Seven anion vacancies' levels were 0.2 eV from measured ones on average."}, "notes": ["Charges from +2 to −2 were calculated, in a supercell of 56 atoms whose images lie 9.9 Å apart. There, at one mean-value k-point, away from Γ, VASP relaxed 16 defect structures with PBEsol, and then, with r²SCAN+rVV10, the best at each charge that the defect held. A relaxation stops, often at its first step in the second functional, once it is predicted to gain under 4 meV more in the first or 8 meV in the second, and that gain is counted. One that runs out of steps may have up to 50 meV left. The size correction (after Kumagai and Oba) uses a static permittivity of 6.0 to 10.3 by axis.", "The remaining notes are on the crystal's structure and ground state.", "The gap in r²SCAN+rVV10 is typically 20 to 30% too narrow, by our tests."], "structure": {"cell": {"a": 3.754, "c": 16.115}, "sites": [["Ga", "4f", "1/3", "2/3", 0.1745], ["Se", "4f", "1/3", "2/3", 0.6027]], "relaxed_in": "r²SCAN+rVV10", "starting_structure": "a measured one from the Crystallography Open Database"}, "values": {"host_band_gap_eV": 2.2, "stable_charges": [0, -1, -2], "transition_levels": [{"charges": "0/-1", "above_valence_band_eV": 1.46, "below_conduction_band_eV": 0.73}, {"charges": "-1/-2", "above_valence_band_eV": 1.89, "below_conduction_band_eV": 0.31}]}, "ground_state": {"method": "r²SCAN+rVV10", "program": "our DFT code", "energy_above_hull_meV_per_atom": 0, "magnetic_order": "none"}, "notes_on_the_results": {"notes": ["VASP then ran DD-RSH-CAM on five of the defect's structures and on the perfect cell, with the atoms held. Those are the states that were stable in r²SCAN or might become so, and the hybrid hasn't tested any other charge. The valence-band top is the perfect cell's highest level, moved by r²SCAN's step from its k-point to the true top, and the gap of 2.2 eV is DD-RSH-CAM's by our DFT code. DD-RSH-CAM's share of exact exchange falls from 100% at short range to 15% at long range, which is the inverse of the crystal's electronic permittivity, and is half way between at 0.4 Å.", "As the Fermi level rises through the gap, the defect's charge goes from 0 to −1, then −2. (0/−1) lies 1.46 eV above the valence-band top and 0.73 eV below the conduction-band bottom. (−1/−2) lies 1.89 eV above the valence-band top and 0.31 eV below the conduction-band bottom. No positive state was found to be stable in the gap (though the crossing (+1/0) lies only 0.03 eV inside the valence band).", "Counting from the valence-band top, the study from r²SCAN+rVV10's energies, in HSE06's gap of 1.9 eV, has (0/−1) at 1.08 eV; (−1/−2) at 1.47 eV. That puts (0/−1) 0.80 eV and (−1/−2) 0.41 eV below HSE06's conduction-band bottom.", "At a charge of 0, its 3 nearest Ga (at first 2.46 Å away) move about 0.3 Å inwards. At a charge of −1, with one unpaired electron and 50% of the atoms' spin on three Ga, its 3 nearest Ga (at first 2.46 Å away) move by 0.3 to 0.6 Å inwards. At a charge of −2, its 3 nearest Ga (at first 2.46 Å away) move by 0.3 to 0.8 Å inwards."]}, "run_times": {"this_property": ["Our DFT code, r²SCAN DFPT permittivity and Born charges with their ground state (8 atoms, 128 k-points, 432-point k-mesh for the density and further k-points of its own for the field's response): 32 s on 16 vCPUs (AMD EPYC).", "Our DFT code, RPA@r²SCAN dielectric matrix at one q-point with its ground state (8 atoms, 4 k-points, 820 empty bands, 150 eV screening cutoff): 10 s on 16 vCPUs (AMD EPYC).", "Our DFT code, DD-RSH-CAM single point (8 atoms, 98 k-points): 36 s on 16 vCPUs (AMD EPYC).", "Our DFT code, DD-RSH-CAM's screened stand-in single point with band energies (8 atoms, 98 k-points, bands at 3 k-points): 62 s on 16 vCPUs (AMD EPYC).", "Our DFT code, r²SCAN single point, 2 runs (8 atoms): 7 s (72 k-points) and 7 s (300 k-points) on 4 vCPUs (AMD EPYC).", "Our DFT code, r²SCAN single point with band energies, 3 runs (8 atoms): from 6 s (72 k-points, bands at 8 k-points) to 11 s (72 k-points, bands at 56 k-points) on 4 vCPUs (AMD EPYC), summing to 23 s.", "Our DFT code, HSE06 single point with band energies (8 atoms, 98 k-points, bands at 3 k-points): 51 s on 16 vCPUs (AMD EPYC).", "Our DFT code, r²SCAN DFPT Γ-point phonons, permittivity and Born charges with their ground state (8 atoms, 128 k-points, 432-point k-mesh for the density and further k-points of its own for the field's response): 32 s on 16 vCPUs (AMD EPYC).", "pydefect, finite-size charge corrections, 20 runs: 2 to 3 s each on 4 vCPUs, summing to 51 s.", "Its runs, timed or not, include those on the perfect crystal, and the semilocal search for the defect's structures."]}}